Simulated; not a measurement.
{"formula": "Mn2FeTa6O18", "space_group": "C2/m", "property": "band gap", "method": {"name": "HSE06, without phonons or spin–orbit coupling, but for the values that name the coupling", "program": "dft", "known_error": "In our tests on 44 magnetic insulators of 3d metals, HSE06 missed the measured gap, mostly an edge of absorption, by 0.7 eV on average, and was usually too wide."}, "notes": ["Excitations within a partly filled d shell can absorb light far below this gap.", "That is with the moments along c, and is only an estimate, since a magnet's band edges may be other states in the two methods.", "The remaining notes are on the crystal's structure and ground state.", "r²SCAN+U can choose the wrong magnetic order, or give one to a crystal that really has none."], "values": {"band_gap_eV": 2.68, "gap_type": null, "least_direct_gap_eV": null, "band_gap_with_spin_orbit_eV": 2.67, "sizes_of_the_largest_moments_within_atomic_spheres_μB": {"Mn": 4.22, "Fe": 3.49}}, "structure": {"cell": {"a": 19.752, "b": 6.767, "c": 11.472, "beta": 124.06}, "sites": [["Mn", "2a", 0, 0, 0], ["Mn", "2c", 0, 0, 0.5], ["Mn", "4i", 0.333, 0, 0.6666], ["Fe", "4i", 0.3338, 0, 0.1669], ["Ta", "4i", 0.1112, 0, 0.3888], ["Ta", "4i", 0.1112, 0, 0.8898], ["Ta", "4i", 0.2237, 0, 0.2765], ["Ta", "4i", 0.2228, 0, 0.7785], ["Ta", "4i", 0.4437, 0, 0.0564], ["Ta", "4i", 0.4441, 0, 0.5564], ["O", "4g", 0, 0.3156, 0], ["O", "4i", 0.0082, 0, 0.1983], ["O", "4i", 0.1056, 0, 0.7113], ["O", "4i", 0.1295, 0, 0.0775], ["O", "4i", 0.2038, 0, 0.59], ["O", "4i", 0.2305, 0, 0.9611], ["O", "4i", 0.3252, 0, 0.4686], ["O", "4i", 0.3417, 0, 0.8651], ["O", "4i", 0.4373, 0, 0.3745], ["O", "4i", 0.4626, 0, 0.7437], ["O", "8j", 0.0605, 0.2072, 0.4394], ["O", "8j", 0.1064, 0.2925, 0.8935], ["O", "8j", 0.1671, 0.1846, 0.3333], ["O", "8j", 0.2266, 0.2926, 0.7734]], "relaxed_in": "r²SCAN+U (U = 1.7 eV on Mn and 2.5 eV on Fe)", "starting_structure": "a calculated one from the Materials Project"}, "ground_state": {"method": "r²SCAN+U", "program": "dft", "energy_above_hull_meV_per_atom": 6, "band_gap_eV": 2.18, "band_gap_with_spin_orbit_eV": 2.17, "magnetic_order": "antiferromagnetic"}, "notes_on_the_results": {"notes": ["Whether the gap is direct is left open, since the calculated cell, of 108 atoms, is nearly 6 copies of a smaller one, whose bands it folds together.", "The gap with spin–orbit coupling is HSE06's, less the 0.01 eV that the coupling takes from the gap in r²SCAN+U on this structure."]}, "run_times": {"this_property": ["HSE06 single point with band energies (108 atoms, 4 k-points, bands at 2 k-points, spin-polarised): 4.7 min on 32 vCPUs (Intel Xeon)."]}}